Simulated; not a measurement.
{"formula": "Sn2Ta2O7", "space_group": "Fd-3m", "property": "relaxed structure and ground state", "method": {"name": "vdW-DF-cx", "program": "VASP 6.6.1", "in_general": "The crystal is relaxed with density functional theory in VASP, a plane-wave PAW code, using vdW-DF-cx, a nonlocal van der Waals functional, with spin. DFT starts from a learned potential's guess (PET-MAD or PET-OMat) where that lies near the starting structure, and from the starting structure too where the guess goes far. A few collinear magnetic orders are tried wherever a moment survives, and the relaxation keeps the starting symmetry unless such an order lowers it. All this is at 0 K, for perfectly ordered crystals, without zero-point energy, spin–orbit coupling or a Hubbard U. VASP gives the energies, forces and stresses, and our own optimiser moves the atoms and the cell, with the stress corrected for the finite cutoff."}, "structure": {"origin_choice": 2, "cell": {"a": 10.624}, "sites": [["Sn", "16c", 0, 0, 0], ["Ta", "16d", 0.5, 0.5, 0.5], ["O", "8a", 0.125, 0.125, 0.125], ["O", "48f", 0.4369, 0.125, 0.125]], "relaxed_in": "vdW-DF-cx", "starting_structure": "a calculated one from the Materials Project", "before_relaxation": {"space_group": "Fd-3m", "origin_choice": 2, "cell": {"a": 10.729}, "sites": [["Sn", "16c", 0, 0, 0], ["Ta", "16d", 0.5, 0.5, 0.5], ["O", "8a", 0.125, 0.125, 0.125], ["O", "48f", 0.438, 0.125, 0.125]]}}, "values": {"volume_Å3_per_atom": 13.63, "density_g_per_cm3": 7.88, "formation_energy_eV_per_atom": -2.305, "band_gap_eV": 1.49, "least_direct_gap_eV": 1.63, "magnetic_order": "none"}, "notes_on_the_results": {"notes": ["Relaxed Sn₂Ta₂O₇: space group Fd-3m, 22 atoms in the primitive cell, 13.63 Å³ per atom, 7.88 g/cm³", "Neighbours: Sn has 8 O (2 at 2.30 and 6 at 2.73 Å, the nearest two 180° apart). Ta has 6 O at 1.99 Å [TaO₆ octahedron]. O1 has 4 Sn at 2.30 Å. O2 has 2 Ta at 1.99 Å (141° apart) and 2 Sn at 2.73 Å. The shortest Sn–Sn distance is 3.76 Å, Sn–Ta 3.76 Å and Ta–Ta 3.76 Å.", "Formation energy: −2.305 eV per atom, from white Sn (space group I4_1/amd; vdW-DF-cx puts this form 56 meV per atom lower than grey Sn), bcc Ta (space group Im-3m) and O₂ molecules.", "Magnetism: no moments survive from a start with parallel spins.", "Band gap (vdW-DF-cx): 1.49 eV, indirect, from L to Γ. The least direct gap is 1.63 eV, at L."]}, "run_times": {"this_calculation": ["VASP, vdW-DF-cx single point, 2 runs (22 atoms): 64 s (16 k-points, spin-polarised, light settings) and 93 s (4×4×4 k-mesh) on 32 vCPUs (Intel Xeon).", "The learned potential PET-OMat, finite-difference Hessian to precondition DFT's relaxation (22 atoms): 16 s on 4 vCPUs (Intel Xeon).", "VASP, vdW-DF-cx relaxation (22 atoms, 16 k-points, 3 steps): 2.4 min on 32 vCPUs (Intel Xeon).", "VASP, vdW-DF-cx single point with band energies (22 atoms, 3×3×3 k-mesh, bands at 34 k-points): 3.7 min on 32 vCPUs (Intel Xeon).", "Together these used 4.6 vCPU-hours."]}}